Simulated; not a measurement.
{"formula": "ZrNi5", "space_group": "F-43m", "property": "relaxed structure and ground state", "method": {"name": "OFR2", "program": "VASP 6.6.1", "in_general": "The crystal is relaxed with density functional theory in VASP, a plane-wave PAW code, using OFR2, a meta-GGA functional that takes the density's Laplacian in place of the orbitals' kinetic energy, with spin. DFT starts from a learned potential's guess (PET-MAD or PET-OMat) where that lies near the starting structure, and from the starting structure too where the guess goes far. A few collinear magnetic orders are tried wherever a moment survives, and the relaxation keeps the starting symmetry unless such an order lowers it. All this is at 0 K, for perfectly ordered crystals, without zero-point energy, spin–orbit coupling, a Hubbard U or long-range dispersion forces. VASP gives the energies, forces and stresses, and our own optimiser moves the atoms and the cell, with the stress corrected for the finite cutoff. In our tests 14 of 17 magnets with up to four atoms gave a result, for 4 to 38 core-hours each, and most larger ones hadn't after three hours on 16 CPUs. Its stress missed its energy's slope by enough to move the volumes of elemental H, Mn and Fe by 4 to 5%, and its forces on Zr were noisy by up to 0.08 eV/Å. Two elements that it doesn't take here converged in it to energies that seem too low by over 0.1 eV per atom, and a compound could do the same.", "caveats": ["In our tests this functional took one or more elements, which it isn't run on, to energies that seem too low by over 0.1 eV per atom. A compound could do the same."]}, "values": {"volume_Å3_per_atom": 12.07, "density_g_per_cm3": 8.82, "formation_energy_eV_per_atom": -0.33, "band_gap_eV": 0.0, "magnetic_order": "ferromagnetic", "net_spin_moment_μB_per_formula_unit": 0.6, "largest_atomic_spin_moment_μB": 0.37}, "structure": {"cell": {"a": 6.616}, "sites": [["Zr", "4a", 0, 0, 0], ["Ni", "4c", 0.25, 0.25, 0.25], ["Ni", "16e", 0.6238, 0.6238, 0.6238]], "relaxed_in": "OFR2", "starting_structure": "a calculated one from the Materials Project", "before_relaxation": {"space_group": "F-43m", "cell": {"a": 6.648}, "sites": [["Zr", "4a", 0, 0, 0], ["Ni", "4c", 0.25, 0.25, 0.25], ["Ni", "16e", 0.6235, 0.6235, 0.6235]]}}, "notes_on_the_results": {"notes": ["Relaxed ZrNi₅: space group F-43m, 6 atoms in the primitive cell, 12.07 Å³ per atom, 8.82 g/cm³", "Neighbours: Zr has 16 Ni (12 at 2.75 and 4 at 2.86 Å). Ni1 has 12 Ni at 2.74 Å and 4 Zr at 2.86 Å. Ni2 has 9 Ni (3 at 2.32, 3 at 2.36 and 3 at 2.74 Å) and 3 Zr at 2.75 Å [icosahedron].", "Formation energy: −0.330 eV per atom, from hcp Zr (space group P6_3/mmc) and ferromagnetic fcc Ni (space group Fm-3m).", "Magnetism: ferromagnetic, with a net moment of 0.60 μB per formula unit (μ₀M = 0.097 T). The moments within atomic spheres, whose radii are about 0.4 of each atom's shortest bond and so grow with it, are Ni1 0.37, Ni2 0.08 μB. DFT often gives a metal weak moments that the real one lacks, so these may not be real.", "This is the lowest state found from four collinear starts. On the structure relaxed from parallel spins, rougher runs with fewer k-points give the states these energies in meV per magnetic atom: parallel (0.3 μB on Ni), 0; no moments, +2.2. With the full k-points, and relaxed only where that promised a gain, the best other state lies 11.2 meV per magnetic atom higher. The atoms that count as magnetic here are 1/5 of the Ni.", "Band gap (OFR2): none, so it is a metal. The density of states at the Fermi level, averaged over about 0.1 eV, is 1.04 per eV per atom. Its spin polarisation is 29%, in favour of the minority spin."]}, "run_times": {"this_calculation": ["VASP, OFR2 single point, 7 runs (6 atoms): from 22 min (7×7×7 k-mesh, light settings) to 57 min (9×9×9 k-mesh, spin-polarised) on 4 vCPUs (AMD EPYC), summing to 4.3 h.", "VASP, OFR2 single point, 2 runs (12 atoms, spin-polarised, light settings): 54 min (216 k-points) and 79 min (256 k-points) on 16 vCPUs (AMD EPYC).", "The learned potential PET-OMat, finite-difference Hessian to precondition DFT's relaxation, 2 runs (6 atoms): 9 s each on 4 vCPUs (AMD EPYC).", "VASP, OFR2 relaxation, 2 runs (6 atoms, 7×7×7 k-mesh, spin-polarised, 3 steps): 23 to 47 min each on 16 vCPUs (AMD EPYC).", "VASP, OFR2 single point with band energies (6 atoms, 9×9×9 k-mesh, bands at 68 k-points, spin-polarised): 36 min on 16 vCPUs (AMD EPYC).", "Together these used 81 vCPU-hours."]}}